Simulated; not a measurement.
{"formula": "HfFe2", "space_group": "Fd-3m", "property": "band gap", "method": {"name": "HSE06, without phonons or spin–orbit coupling", "program": "dft", "known_error": "In our tests HSE06 closed several narrow gaps, of up to 0.3 eV, and an optical one of 0.75 eV. A zero can also be false where the real crystal has a lower symmetry."}, "notes": ["The remaining notes are on the crystal's structure and ground state.", "r²SCAN can give a metal moments that are too large, or that the real one lacks, and can choose the wrong order."], "values": {"band_gap_eV": 0.0}, "structure": {"origin_choice": 2, "cell": {"a": 7.031}, "sites": [["Hf", "8a", 0.125, 0.125, 0.125], ["Fe", "16d", 0.5, 0.5, 0.5]], "relaxed_in": "r²SCAN", "starting_structure": "a calculated one from the Materials Project"}, "ground_state": {"method": "r²SCAN", "program": "dft", "energy_above_hull_meV_per_atom": 0, "band_gap_eV": 0.0, "band_gap_with_spin_orbit_eV": 0.0, "magnetic_order": "ferrimagnetic"}, "notes_on_the_results": {"notes": ["Neither spin has a gap at the Fermi level in HSE06."]}, "run_times": {"this_property": ["HSE06 single point with band energies (6 atoms, 6×6×6 k-mesh, bands at 6 k-points, spin-polarised): 2.6 min on 16 vCPUs (Intel Xeon).", "HSE06 single point (6 atoms, 6×6×6 k-mesh, spin-polarised): 22 s on 16 vCPUs (AMD EPYC).", "Together these used 48 vCPU-minutes."]}}